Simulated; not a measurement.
{"formula": "SrPtTeO6", "space_group": "P312", "property": "band gap", "method": {"name": "HSE06, without phonons or spin–orbit coupling, but for the values that name the coupling", "program": "dft", "known_error": "We have no test on such crystals, and in our tests on nine compounds of Pd, Pt or Ir without moments, none an oxide, fluoride or chloride, HSE06 missed the measured gap by 0.3 eV on average, either way."}, "notes": ["If this gap lies between the filled and the empty d levels of Pt, excitations within that shell can absorb light far below it.", "HSE06's band edges were sought on its k-mesh, at points where the ground state's bands lie at or near their edges, and where its own levels pointed to a narrower gap. So a place that symmetry doesn't fix is usually taken from those bands, and is only rough.", "The change that spin–orbit coupling makes to the gap is from HSE06 made self-consistent with it.", "Coordinates of k are in the reciprocal axes of the conventional cell."], "values": {"band_gap_eV": 4.07, "gap_type": "indirect", "valence_top_at": "M", "conduction_bottom_at": "near k = (0.66, −0.33, 0.22)", "least_direct_gap_eV": 4.15, "least_direct_gap_at": "near k = (0.66, −0.33, 0.03)", "band_gap_with_spin_orbit_eV": 3.94, "gap_type_with_spin_orbit": "direct, or nearly so", "least_direct_gap_with_spin_orbit_eV": 3.94}, "structure": {"cell": {"a": 5.232, "c": 5.404}, "sites": [["Sr", "1a", 0, 0, 0], ["Pt", "1d", "1/3", "2/3", 0.5], ["Te", "1f", "2/3", "1/3", 0.5], ["O", "6l", 0.3734, 0.01, 0.6998]], "relaxed_in": "r²SCAN", "starting_structure": "a calculated one, made by putting other elements into a structure from the Materials Project or the Crystallography Open Database and relaxing it with the learned potential PET-OMat"}, "ground_state": {"method": "r²SCAN", "program": "dft", "energy_above_hull_meV_per_atom": 0, "band_gap_eV": 2.72, "band_gap_with_spin_orbit_eV": 2.62, "magnetic_order": "none"}, "run_times": {"this_property": ["HSE06 single point with band energies, 2 runs (9 atoms): 17 s (48 k-points, bands at 2 k-points) and 30 s (81 k-points, bands at 5 k-points) on 16 vCPUs (AMD EPYC).", "HSE06+SOC single point with band energies (9 atoms, 48 k-points, bands at 2 k-points): 96 s on 16 vCPUs (AMD EPYC).", "Together these used 38 vCPU-minutes."]}}